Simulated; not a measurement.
{"formula": "AlGeTe3", "space_group": "Cmc2_1", "property": "optical response and colour of a metal", "method": {"name": "r²SCAN+rVV10", "program": "dft", "known_error": "In our tests on 21 metals, its reflectance near 633 nm missed the measured one by 4 percentage points in the median, but by 19 to 28 in copper, TiN and AuAl₂, and in an earlier test by 38 in VN."}, "notes": ["The spectrum is that of independent particles, without local fields or spin–orbit coupling. The free electrons' damping isn't calculated, but taken as 0.1 eV. The transitions between bands are smeared by 0.1 eV, and their lifetimes, which would smooth peaks and dips, are left out.", "A reflectance is a flat surface's at normal incidence, and the colour is that of its mirror reflection in daylight. They and ε are means over polarisations. The film is free-standing and has that mean ε, and the sunlight is AM1.5G. The sphere is far smaller than the wavelength, and a value for a range is a mean over photon energy.", "Local fields would change ε most for light polarised perpendicular to its layers.", "The lowest plasmon is taken as the first energy at which ε₁ rises through zero with an ε₂ under 2, or under 5 if that zero is sharp. The strongest peak of energy loss can lie far higher. Over 8 eV ε₁ often grazes zero, so the plasmon can be many eV wide, and another zero could have counted. Its energy hasn't been tested against measurement."], "values": {"unscreened_plasma_energy_of_free_electrons_eV": 2.12, "least_unscreened_plasma_energy_over_polarisations_eV": 1.49, "polarisation_of_plasmon_and_onset": "along a", "lowest_plasmon_eV": 16.5, "interband_onset_eV": null, "reflectance_percent": {"450 nm": 41, "550 nm": 36, "633 nm": 30, "650 nm": 31}, "permittivity_at_633_nm": {"ε1": 9.3, "ε2": 4.7}, "interband_ε2": {"0.5 eV": 11, "0.75 eV": 9.8, "1 eV": 9.3, "1.25 eV": 9.1, "1.5 eV": 5.5, "2 eV": 4.1, "3 eV": 17, "5 eV": 10}, "colour_CIELAB": {"L*": 66, "a*": -3, "b*": -8, "C*": 9}, "sunlight_absorbed_by_an_opaque_piece_percent": 64, "daylight_through_a_10_nm_film_percent": 47, "width_of_hyperbolic_range_eV": 0.0, "absorption_of_a_small_sphere_in_water_um2_per_um3": {"400 to 700 nm": 6.1, "700 to 1350 nm": 5.6}, "mean_interband_ε2_from_800_to_2500_nm": 9.1}, "structure": {"cell": {"a": 4.061, "b": 21.45, "c": 6.9}, "sites": [["Al", "4a", 0, 0.1241, 0], ["Ge", "4a", 0, 0.3356, 0.0676], ["Te", "4a", 0, 0.0987, 0.3692], ["Te", "4a", 0, 0.2296, 0.8082], ["Te", "4a", 0, 0.4367, 0.3427]], "relaxed_in": "r²SCAN+rVV10", "starting_structure": "a calculated one from the Alexandria database"}, "ground_state": {"method": "r²SCAN+rVV10", "program": "dft", "energy_above_hull_meV_per_atom": 76, "magnetic_order": "none"}, "notes_on_the_results": {"notes": ["The free electrons' plasma energy is 2.12 eV (2.6 along a, 1.5 along b and 2.1 along c). The plasmon is given for light polarised along a, where the crystal conducts best. That polarisation's ε₁ first rises through zero at 0.70 eV, but with an ε₂ of 8.8 that is too damped to count as a plasmon. The lowest zero that is sharp, or has little loss, is the plasmon at 16.50 eV.", "Up to 8 eV, the mean ε₂ of the transitions between bands has a local peak of 18 at 3.2 eV. For light polarised along a, the ε₂ of the transitions between bands is already over 1 at 0.3 eV, the lowest energy that is looked at, so no onset is given. A clear window, in which it stays under 1 just above the plasmon, is looked for only where the plasmon lies under 5 eV.", "At 633 nm, depending on the polarisation, it reflects 29% along a, 29% along b and 32% along c, a contrast of 3 points.", "Between 0.5 and 5 eV, a small sphere of it in water absorbs with its most prominent peak at 1.32 eV, where its cross-section for each volume is 7.6 μm² per μm³ and ε is 2.8 + 9.1i for the polarisation that absorbs most. By 5 eV that cross-section has risen further, to 53. The sphere's plasmon needs ε₁ near −3.5 and a small ε₂.", "From 3.71 eV to 4.43 eV, ε₁ is negative for one polarisation and positive for another, and that is the widest of several such stretches. But to count as hyperbolic it has to be larger in size than ε₂ in both, and no such range is 0.05 eV wide. Within that stretch it comes nearest at 4.08 eV, where ε is 3.0 + 15i along a, 2.1 + 13i along b and −3.4 + 17i along c.", "The remaining notes are on the crystal's structure and ground state.", "The crystal lies 76 meV per atom above another structure of this formula, one built by analogy with a form of AlSiTe₃, in space group P-31m."]}, "run_times": {"this_property": ["r²SCAN+rVV10 single point with independent-particle optics (10 atoms, 240 k-points, 120-point k-mesh for the optics, 148 bands, k·p interpolation between the k-points): 54 s on 16 vCPUs (AMD EPYC)."]}}